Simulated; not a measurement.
{"formula": "GaCr5Se8", "space_group": "F-43m", "property": "lattice thermal conductivity", "of": {"temperature_K": 300}, "method": {"name": "the phonons' Boltzmann equation with three-phonon, four-phonon and isotope scattering but none by electrons or spins, and wave-like tunnelling between branches, on forces from r²SCAN", "program": "The DFT code, phono3py 4.13 and FourPhonon 1.3, with our own scripts for the force constants", "known_error": "In our test of r²SCAN near 300 K on 44 crystals that are bonded in three dimensions, it lay typically 13% above single crystals' measured values and 50% above polycrystals', and one in ten was off by a factor of 2. None of those was a metal or a magnet, or held hydrogen."}, "notes": ["The crystal is taken as perfectly ordered, and any mixing of its elements on one kind of site, as in a solid solution, would usually lower the conductivity, and greatly if their masses differ widely.", "The conductivity is a mean over directions, for the perfect lattice as it is at 0 K, whether or not that survives to this temperature.", "The force constants were fitted to the forces in 56 randomly displaced supercells, without the long-range forces of Born charges, which need a gap.", "The forces are those of the ferromagnetic state that was calculated, at 0 K. Heat that the spins carry is left out, and so is their scattering of phonons. That scattering would lower the lattice's part, above all where the spins are disordered.", "In r²SCAN the crystal has no gap, or one of under 0.1 eV. Heat that electrons carry, which is most of a good metal's, is left out, and so is their scattering of phonons. In our test, InAs, InSb and black phosphorus, whose calculated gaps are under 0.1 eV, came within 13% of their measured conductivities. Cu, TiC and θ-TaN came within 15% of the lattice's part in published calculations that have that scattering, but W was 4 times as high. Al was about 2 to 3.5 times as high as published even without it. TiN, HfN, TaC and NbC, which were checked for their high values, were 4 to 9 times as high as published lattice parts.", "The strongest bonds set the cubic forces' share, which says little of a loosely held atom.", "The carriers' medians are weighted by the heat that each mode carries, and that of the free path needn't be the product of the other two. These medians follow whichever modes still carry the heat, so more scattering can raise them.", "Branches are counted from the lowest at each wavevector.", "The phonons' mesh has 729 wavevectors, and a listed mode's share of the heat is that of all its equivalent wavevectors together. The modes nearest Γ also stand for the longer waves that the mesh misses, so their shares, and those of the lowest frequencies, depend on the mesh.", "Tunnelling between branches is in the conductivity, and is left out of the shares of the heat and of the medians.", "An element's sites are numbered in the order in which the structure lists them.", "The heat capacity and the diffusivity too are the vibrations' alone.", "The supercells' electrons are smeared by 0.2 eV, which weakens any anomaly that comes from the Fermi surface.", "Wavevectors q are in the reciprocal axes of the conventional cell.", "The remaining notes are on the crystal's structure and ground state.", "Without a U, r²SCAN can turn an insulating sulfide or selenide with moments into a metal, as r²SCAN did GaV₄S₈ in our tests, though most such metals had no gap in HSE06 either.", "r²SCAN can give a metal moments that are too large, or that the real one lacks, and can choose the wrong order.", "r²SCAN's large moments on Cr made several metals' volumes over 5% too large in our tests."], "values": {"conductivity_W_per_m_K": 8.8, "isotopically_pure_conductivity_W_per_m_K": 9.0, "conductivity_in_100_nm_grains_W_per_m_K": 4.3, "frequency_below_which_heat_is_carried_in_100_nm_grains_cm-1": {"50%": 59, "90%": 125}, "percent_of_heat_by_the_lowest_three_branches_in_100_nm_grains": 69, "lattice_thermal_diffusivity_mm2_per_s": 4.8, "isochoric_heat_capacity_MJ_per_m3_K": 1.82, "heat_carriers": {"median_free_path_nm": 99, "median_speed_km_per_s": 2.3, "median_lifetime_ps": 35, "percent_of_heat_capacity_that_carries_half_the_heat": 0.81}, "frequency_below_which_heat_is_carried_cm-1": {"50%": 45, "90%": 103}, "percent_of_heat_by_frequency_cm-1": {"0 to 20": 15, "20 to 40": 29, "40 to 60": 28, "60 to 80": 12, "80 to 100": 5, "100 to 120": 5, "120 to 140": 3, "over 140": 3}, "percent_of_heat_by_branch": {"1": 25, "2": 33, "3": 26, "4": 2, "5": 2, "6": 2, "7 to 42": 11}, "modes_that_carry_the_most_heat": [{"branch": 3, "at": "q = (1/9, 1/9, 1/9)", "equivalent_wavevectors": 8, "frequency_cm-1": 29, "speed_km_per_s": 4.8, "lifetime_ps": 100, "percent_of_heat": 7.5}, {"branch": 1, "at": "q = (2/9, 0, 0)", "equivalent_wavevectors": 6, "frequency_cm-1": 18, "speed_km_per_s": 2.6, "lifetime_ps": 320, "percent_of_heat": 4.7}, {"branch": 2, "at": "q = (2/9, 0, 0)", "equivalent_wavevectors": 6, "frequency_cm-1": 18, "speed_km_per_s": 2.6, "lifetime_ps": 320, "percent_of_heat": 4.7}, {"branch": 3, "at": "q = (1/3, 1/9, 1/9)", "equivalent_wavevectors": 24, "frequency_cm-1": 52, "speed_km_per_s": 4.2, "lifetime_ps": 32, "percent_of_heat": 3.8}, {"branch": 3, "at": "q = (2/9, 0, 0)", "equivalent_wavevectors": 6, "frequency_cm-1": 31, "speed_km_per_s": 4.3, "lifetime_ps": 82, "percent_of_heat": 3.5}, {"branch": 1, "at": "q = (1/9, 1/9, 1/9)", "equivalent_wavevectors": 8, "frequency_cm-1": 14, "speed_km_per_s": 2.3, "lifetime_ps": 180, "percent_of_heat": 3.0}, {"branch": 2, "at": "q = (1/9, 1/9, 1/9)", "equivalent_wavevectors": 8, "frequency_cm-1": 14, "speed_km_per_s": 2.3, "lifetime_ps": 180, "percent_of_heat": 3.0}, {"branch": 2, "at": "q = (1/3, 1/9, 1/9)", "equivalent_wavevectors": 24, "frequency_cm-1": 29, "speed_km_per_s": 2.3, "lifetime_ps": 80, "percent_of_heat": 3.0}], "heat_capacity_weighted_anharmonic_linewidth_percent_of_frequency": 0.84, "cubic_forces_at_classical_thermal_displacements_percent_of_harmonic": 18, "four_phonon_percent_of_heat_carrying_phonons_scattering": 4, "tunnelling_percent_of_conductivity": 2}, "structure": {"cell": {"a": 10.612}, "sites": [["Ga", "4a", 0, 0, 0], ["Cr", "4c", 0.25, 0.25, 0.25], ["Cr", "16e", 0.6218, 0.6218, 0.6218], ["Se", "16e", 0.385, 0.385, 0.385], ["Se", "16e", 0.8664, 0.8664, 0.8664]], "relaxed_in": "r²SCAN", "starting_structure": "a calculated one from the Alexandria database"}, "ground_state": {"method": "r²SCAN", "program": "dft", "energy_above_hull_meV_per_atom": 6, "magnetic_order": "ferromagnetic"}, "notes_on_the_results": {"notes": ["The conductivity would be 5% higher without four-phonon scattering, and 1% lower in the relaxation-time approximation.", "Our own correction for the longest sound waves, which phono3py's mesh samples poorly, gives 13% of the conductivity.", "The grains' walls are taken to scatter every phonon. The conductivity in grains includes 0.16 W/(m K) of tunnelling, which was calculated again with the walls' scattering added to the modes' widths.", "By the fitted force constants, the lowest optical mode at Γ is 95 cm⁻¹, with 70% of its kinetic energy on Se (46% on Se1 and 24% on Se2) and 30% on Cr (30% on Cr2); and the lowest mode of the waves that double the cell, at L, is 50 cm⁻¹, moving the atoms mostly across the wavevector, with 69% of its kinetic energy on Se (40% on Se1 and 29% on Se2) and 28% on Cr (24% on Cr2). A mode can be low because its atoms are heavy, so these shares needn't show which atom is held most loosely.", "A separate calculation of its harmonic spectrum, by frozen waves, found no imaginary mode at its own wavevectors."]}, "run_times": {"this_property": ["Drawing of randomly displaced supercells: 1 s on 4 vCPUs (AMD EPYC).", "r²SCAN single point, 60 runs (spin-polarised): from 49 s (42 atoms, 24 k-points) to 3.3 min (70 atoms, 16 k-points) on 16 vCPUs, summing to 1.7 h.", "phono3py and FourPhonon, phonon Boltzmann transport with three-phonon scattering and randomly sampled four-phonon processes, after a fit of force constants to given forces (14 atoms, 729 three-phonon q-points): 94 s on 16 vCPUs (AMD EPYC).", "Together these used 27 vCPU-hours."]}}